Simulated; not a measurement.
{"formula": "Fe2GeSi", "space_group": "P4/mmm", "property": "Mössbauer parameters", "of": {"nucleus": "57Fe"}, "method": {"name": "r²SCAN", "program": "dft", "known_error": "In our tests its isomer shifts missed 37 measured ones by 0.07 mm/s on average, and its splittings were typically a quarter off, but far more in FeSi, FeP and FeSe and where d orbitals are nearly degenerate."}, "notes": ["The parameters are for atoms at rest. Velocities are for the γ ray of 14.41 keV. The splitting has the sign of eQVzz, for the excited level's tabulated quadrupole moment Q of +160 mb (Stone, IAEA, INDC(NDS)-0833, 2021).", "The isomer shift is against α-iron, at room temperature, from the density at the nucleus by a straight line that is fitted to the measured shifts of 37 sites.", "The remaining notes are on the crystal's structure and ground state.", "r²SCAN puts the magnetic metals Cr, Fe and Co too low in energy beside many of their compounds, so one that has been made can seem unstable, most of all where that element is among its competing phases."], "values": {"sites": {"Fe": {"isomer_shift_mm_per_s": 0.33, "quadrupole_splitting_mm_per_s": 0.06, "Vzz_1e21_V_per_m2": 0.35, "asymmetry": 0, "Vzz_axis": "along c"}}}, "structure": {"cell": {"a": 2.789, "c": 5.61}, "sites": [["Fe", "2g", 0, 0, 0.2593], ["Ge", "1c", 0.5, 0.5, 0], ["Si", "1d", 0.5, 0.5, 0.5]], "relaxed_in": "r²SCAN", "starting_structure": "a calculated one from the Alexandria database"}, "ground_state": {"method": "r²SCAN", "program": "dft", "energy_above_hull_meV_per_atom": 231, "magnetic_order": "none"}, "notes_on_the_results": {"notes": ["By Löwdin's projections, Fe's d orbitals hold 7.20 electrons, and dxy + dx²−y² − (dxz + dyz)/2 − dz² is +0.01, with z along the axis of Vzz. These counts move charge from anions to cations, so they compare only between sites with like neighbours, and to about 0.03 electron. A positive imbalance makes Vzz more positive, but uneven p orbitals, which aren't counted, often outweigh it."]}, "run_times": {"this_property": ["r²SCAN single point with electric field gradients (4 atoms, 21,952 k-points): 15 s on 16 vCPUs (AMD EPYC).", "r²SCAN single point with electric field gradients (4 atoms, 8,820 k-points): 24 s on 4 vCPUs (AMD EPYC).", "r²SCAN single point (4 atoms, 4,608 k-points): 22 s on 4 vCPUs (AMD EPYC).", "Together these used 7.1 vCPU-minutes."]}}